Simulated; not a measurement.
{"formula": "KCu2H3P2O8F2", "space_group": "C2/m", "property": "effective masses", "method": {"name": "r²SCAN without spin–orbit coupling or phonons, as the bare bands' conductivity masses, averaged over each edge's carriers at 300 K", "program": "The DFT code and BoltzTraP2 26.3.1"}, "notes": ["A carrier's mass is the harmonic mean over directions.", "The distance to the next band is the least at one k-point, among the states within 0.1 eV of the edge.", "The moments are held in their order, which a real crystal may have lost at 300 K. Another order, even of nearly the same energy, can halve or double a heavy mass.", "Values are capped at 50 mₑ. A heavier mass is only rough, and the interpolation's noise can make it far too light.", "Coordinates of k are in the reciprocal axes of the conventional cell.", "The remaining notes are on the crystal's structure and ground state.", "r²SCAN can choose the wrong magnetic order, or give one to a crystal that really has none."], "caution": "Some of these results are doubtful; see the notes after them.", "structure": {"cell": {"a": 9.084, "b": 6.35, "c": 7.827, "beta": 118.35}, "sites": [["K", "2a", 0, 0, 0], ["Cu", "4f", 0.25, 0.25, 0.5], ["H", "2c", 0, 0, 0.5], ["H", "4i", 0.1974, 0, 0.7076], ["P", "4i", 0.4352, 0, 0.2389], ["O", "4i", 0.151, 0, 0.5678], ["O", "4i", 0.3133, 0, 0.3176], ["O", "8j", 0.0357, 0.2988, 0.2717], ["F", "4i", 0.3179, 0, 0.0075]], "relaxed_in": "r²SCAN", "starting_structure": "a calculated one from the Materials Project"}, "values": {"electron_mass_mₑ": 39, "electron_masses_by_direction_mₑ": {"along b": 22, "at 7° from a": 47, "at 7° from the normal to the ab plane": "over 50"}, "electron_density_of_states_mass_mₑ": 23, "effective_density_of_conduction_states_at_300_K_per_cm3": 2.7e+21, "conduction_bottom_at": "zone-boundary point k = (0.5, 0.5, 0)", "distance_to_the_next_conduction_band_of_its_spin_eV": 2.82, "hole_mass_mₑ": 6.5, "hole_masses_by_direction_mₑ": {"along b": 3.9, "along a": 4.9, "normal to the ab plane": "over 50"}, "hole_density_of_states_mass_mₑ": 8.1, "effective_density_of_valence_states_at_300_K_per_cm3": 5.8e+20, "valence_top_at": "zone-boundary point k = (0, 0, 0.5)", "distance_to_the_next_valence_band_of_its_spin_eV": 0.47}, "ground_state": {"method": "r²SCAN", "program": "dft", "energy_above_hull_meV_per_atom": 5, "magnetic_order": "antiferromagnetic"}, "notes_on_the_results": {"notes": ["Electrons, whose edge lies at the zone-boundary point k = (0.5, 0.5, 0): 22.0 mₑ along b, 46.9 at 7° from a and 110 at 7° from the normal to the ab plane, with a harmonic mean of 39.4. Their density-of-states mass, with all bands and valleys, is 22.7 mₑ. At the edge's own wavevector, the next band of its spin lies 4.76 eV higher. Among the states within 0.1 eV of the edge, that vertical distance falls to about 2.82 eV.", "Holes, whose edge lies at the zone-boundary point k = (0, 0, 0.5): 3.88 mₑ along b, 4.88 along a and 3400 normal to the ab plane, with a harmonic mean of 6.48. Their density-of-states mass, with all bands and valleys, is 8.13 mₑ. At the edge's own wavevector, the next band of its spin lies 0.59 eV lower. Among the states within 0.1 eV of the edge, that vertical distance falls to about 0.47 eV.", "HSE06 puts the valence top at Γ, so the holes' masses may differ from these.", "The gap of these bands, 1.47 eV, is well under HSE06's, 4.22, but HSE06 can overstate the gaps of such compounds, so either may be the nearer.", "The remaining notes are on the crystal's structure and ground state.", "Without a U, the gap in r²SCAN of a compound with moments on an open d shell can be several times too narrow."], "on_the_method": {"known_error": "We have no test on magnets or on bands as narrow as its electrons' and holes', whose masses depend strongly on the functional, and whose real carriers often hop as small polarons."}}, "run_times": {"this_property": ["r²SCAN single point with band energies, 4 runs (18 atoms, 192 k-points, spin-polarised): from 70 s (bands at 133 k-points) to 1.8 min (bands at 295 k-points) on 16 vCPUs, summing to 6.1 min.", "BoltzTraP2, band interpolation and Boltzmann transport (18 atoms, 4 bands, 388 irreducible k-points): 7 s on 4 vCPUs (Intel Xeon).", "Together these used 98 vCPU-minutes."]}}